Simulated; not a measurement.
{"series": "Ions by the loss of NMe2 from MF2(NMe2), in the gas", "what_changes": "the central atom, M", "about": "These values are gathered from the members' own records, and the series may have further members that aren't given here. A pair of members is compared in the methods that have both. The methods disagree on it if two put it in opposite orders, each by more than any stated margin, and it's otherwise too close to tell if one is within that margin. Signs are counted likewise. A percentage is null where the mean size is within the margin. Agreement between methods doesn't show that they're right.", "quantities": [{"quantity": "the threshold at 0 K of dissociative attachment, with the electron on what is lost, in eV", "methods_and_checks": ["A threshold is the least energy that an electron has to bring for the parts at rest, with no barrier or resonance calculated, and a negative one means that the step gives out energy. Single points in PySCF, in a triple-zeta basis with diffuse functions (quadruple zeta for CCSD(T)), on ωB97X-D3(BJ) structures, with a shared spin–orbit shift and, unless the value is vertical, zero-point energy. A member may never have been made. Each ion has the lowest form that any start reached. Other isomers weren't searched for, and may lie lower. Thresholds of attachment aren't checked against measurements."], "members": [{"member": "e⁻ + TiF2(NMe2) → TiF2 + NMe2⁻", "ωB97M-V": 3.12, "PBE0-D3(BJ)": 3.18, "r²SCAN-D4": 3.26, "B2GP-PLYP-D3(BJ)": 3.25, "CCSD(T)": 3.4}, {"member": "e⁻ + ZrF2(NMe2) → ZrF2 + NMe2⁻", "note": "The singlet of ZrF2 lies too close to its triplet to be sure of its spin.", "ωB97M-V": 3.65, "PBE0-D3(BJ)": 3.64, "r²SCAN-D4": 3.58, "B2GP-PLYP-D3(BJ)": 3.79, "CCSD(T)": 3.75}, {"member": "e⁻ + HfF2(NMe2) → HfF2 + NMe2⁻", "ωB97M-V": 3.33, "PBE0-D3(BJ)": 3.63, "r²SCAN-D4": 3.64, "B2GP-PLYP-D3(BJ)": 3.55, "CCSD(T)": 3.31}, {"member": "e⁻ + SiF2(NMe2) → SiF2 + NMe2⁻", "ωB97M-V": 1.39, "PBE0-D3(BJ)": 1.72, "r²SCAN-D4": 1.77, "B2GP-PLYP-D3(BJ)": 1.65, "CCSD(T)": 1.55}], "agreement": {"margin": 0.05, "all methods": {"on_each_member's_sign": {"agree": 4, "disagree": 0}, "on_each_pair's_order": {"agree": 4, "disagree": 2}}, "PBE0-D3(BJ) against ωB97M-V": {"on_each_member's_sign": {"agree": 4, "disagree": 0}, "on_each_pair's_order": {"agree": 5, "disagree": 0, "too_close_to_tell": 1}, "mean_difference": 0.17, "mean_absolute_difference_as_percent_of_the_mean_size": 6.1, "mean_absolute_difference_in_changes_between_members_as_percent_of_their_mean_size": 18.0}, "r²SCAN-D4 against ωB97M-V": {"on_each_member's_sign": {"agree": 4, "disagree": 0}, "on_each_pair's_order": {"agree": 5, "disagree": 1}, "mean_difference": 0.19, "mean_absolute_difference_as_percent_of_the_mean_size": 7.8, "mean_absolute_difference_in_changes_between_members_as_percent_of_their_mean_size": 21.7}, "B2GP-PLYP-D3(BJ) against ωB97M-V": {"on_each_member's_sign": {"agree": 4, "disagree": 0}, "on_each_pair's_order": {"agree": 6, "disagree": 0}, "mean_difference": 0.187, "mean_absolute_difference_as_percent_of_the_mean_size": 6.5, "mean_absolute_difference_in_changes_between_members_as_percent_of_their_mean_size": 6.7}, "CCSD(T) against ωB97M-V": {"on_each_member's_sign": {"agree": 4, "disagree": 0}, "on_each_pair's_order": {"agree": 5, "disagree": 1}, "mean_difference": 0.13, "mean_absolute_difference_as_percent_of_the_mean_size": 4.9, "mean_absolute_difference_in_changes_between_members_as_percent_of_their_mean_size": 13.7}}}, {"quantity": "the threshold at 0 K of dissociative ionisation, in eV", "methods_and_checks": ["A threshold is the least energy that an electron has to bring for the parts at rest, with no barrier or resonance calculated, and a negative one means that the step gives out energy. Single points in PySCF, in a triple-zeta basis with diffuse functions (quadruple zeta for CCSD(T)), on ωB97X-D3(BJ) structures, with a shared spin–orbit shift and, unless the value is vertical, zero-point energy. A member may never have been made. Each ion has the lowest form that any start reached. Other isomers weren't searched for, and may lie lower. The check that follows covers only the members that are marked as within it. On 16 measured thresholds of dissociative ionisation (of halomethanes, three hydrides and three carbonyls), ωB97M-V is off by a mean of 0.25 eV (2.1%), which passes the limit of 3% that was set beforehand, as do its trends."], "members": [{"member": "e⁻ + TiF2(NMe2) → TiF2⁺ + NMe2 + 2 e⁻", "note": "ωB97M-V is 0.36 eV from CCSD(T) for this value, so the main value is unsure.", "ωB97M-V": 11.43, "PBE0-D3(BJ)": 11.47, "r²SCAN-D4": 11.53, "B2GP-PLYP-D3(BJ)": 11.61, "CCSD(T)": 11.79}, {"member": "e⁻ + HfF2(NMe2) → HfF2⁺ + NMe2 + 2 e⁻", "ωB97M-V": 11.58, "PBE0-D3(BJ)": 11.54, "r²SCAN-D4": 11.52, "B2GP-PLYP-D3(BJ)": 11.7, "CCSD(T)": 11.68}, {"member": "e⁻ + SiF2(NMe2) → SiF2⁺ + NMe2 + 2 e⁻", "ωB97M-V": 12.65, "PBE0-D3(BJ)": 12.73, "r²SCAN-D4": 12.61, "B2GP-PLYP-D3(BJ)": 12.75, "CCSD(T)": 12.82}], "agreement": {"margin": 0.05, "all methods": {"on_each_member's_sign": {"agree": 3, "disagree": 0}, "on_each_pair's_order": {"agree": 2, "disagree": 1}}, "PBE0-D3(BJ) against ωB97M-V": {"on_each_member's_sign": {"agree": 3, "disagree": 0}, "on_each_pair's_order": {"agree": 3, "disagree": 0}, "mean_difference": 0.0267, "mean_absolute_difference_as_percent_of_the_mean_size": 0.4, "mean_absolute_difference_in_changes_between_members_as_percent_of_their_mean_size": 9.8}, "r²SCAN-D4 against ωB97M-V": {"on_each_member's_sign": {"agree": 3, "disagree": 0}, "on_each_pair's_order": {"agree": 2, "disagree": 0, "too_close_to_tell": 1}, "mean_difference": 0.0, "mean_absolute_difference_as_percent_of_the_mean_size": 0.6, "mean_absolute_difference_in_changes_between_members_as_percent_of_their_mean_size": 13.1}, "B2GP-PLYP-D3(BJ) against ωB97M-V": {"on_each_member's_sign": {"agree": 3, "disagree": 0}, "on_each_pair's_order": {"agree": 3, "disagree": 0}, "mean_difference": 0.133, "mean_absolute_difference_as_percent_of_the_mean_size": 1.1, "mean_absolute_difference_in_changes_between_members_as_percent_of_their_mean_size": 6.6}, "CCSD(T) against ωB97M-V": {"on_each_member's_sign": {"agree": 3, "disagree": 0}, "on_each_pair's_order": {"agree": 2, "disagree": 1}, "mean_difference": 0.21, "mean_absolute_difference_as_percent_of_the_mean_size": 1.8, "mean_absolute_difference_in_changes_between_members_as_percent_of_their_mean_size": 21.3}}}, {"quantity": "the threshold at 0 K of dissociative attachment, with the electron on what remains, in eV", "methods_and_checks": ["A threshold is the least energy that an electron has to bring for the parts at rest, with no barrier or resonance calculated, and a negative one means that the step gives out energy. Single points in PySCF, in a triple-zeta basis with diffuse functions (quadruple zeta for CCSD(T)), on ωB97X-D3(BJ) structures, with a shared spin–orbit shift and, unless the value is vertical, zero-point energy. A member may never have been made. Each ion has the lowest form that any start reached. Other isomers weren't searched for, and may lie lower. Thresholds of attachment aren't checked against measurements."], "members": [{"member": "e⁻ + TiF2(NMe2) → TiF2⁻ + NMe2", "ωB97M-V": 2.52, "PBE0-D3(BJ)": 2.74, "r²SCAN-D4": 2.83, "B2GP-PLYP-D3(BJ)": 2.73, "CCSD(T)": 2.81}, {"member": "e⁻ + HfF2(NMe2) → HfF2⁻ + NMe2", "ωB97M-V": 3.0, "PBE0-D3(BJ)": 3.11, "r²SCAN-D4": 3.18, "B2GP-PLYP-D3(BJ)": 3.19, "CCSD(T)": 3.05}, {"member": "e⁻ + SiF2(NMe2) → SiF2⁻ + NMe2", "ωB97M-V": 1.66, "PBE0-D3(BJ)": 1.67, "r²SCAN-D4": 1.67, "B2GP-PLYP-D3(BJ)": 1.84, "CCSD(T)": 1.81}], "agreement": {"margin": 0.05, "all methods": {"on_each_member's_sign": {"agree": 3, "disagree": 0}, "on_each_pair's_order": {"agree": 3, "disagree": 0}}, "PBE0-D3(BJ) against ωB97M-V": {"on_each_member's_sign": {"agree": 3, "disagree": 0}, "on_each_pair's_order": {"agree": 3, "disagree": 0}, "mean_difference": 0.113, "mean_absolute_difference_as_percent_of_the_mean_size": 4.7, "mean_absolute_difference_in_changes_between_members_as_percent_of_their_mean_size": 15.7}, "r²SCAN-D4 against ωB97M-V": {"on_each_member's_sign": {"agree": 3, "disagree": 0}, "on_each_pair's_order": {"agree": 3, "disagree": 0}, "mean_difference": 0.167, "mean_absolute_difference_as_percent_of_the_mean_size": 7.0, "mean_absolute_difference_in_changes_between_members_as_percent_of_their_mean_size": 22.4}, "B2GP-PLYP-D3(BJ) against ωB97M-V": {"on_each_member's_sign": {"agree": 3, "disagree": 0}, "on_each_pair's_order": {"agree": 3, "disagree": 0}, "mean_difference": 0.193, "mean_absolute_difference_as_percent_of_the_mean_size": 8.1, "mean_absolute_difference_in_changes_between_members_as_percent_of_their_mean_size": 2.2}, "CCSD(T) against ωB97M-V": {"on_each_member's_sign": {"agree": 3, "disagree": 0}, "on_each_pair's_order": {"agree": 3, "disagree": 0}, "mean_difference": 0.163, "mean_absolute_difference_as_percent_of_the_mean_size": 6.8, "mean_absolute_difference_in_changes_between_members_as_percent_of_their_mean_size": 17.9}}}]}